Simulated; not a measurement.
{"title": "Dissociative adsorption, on bare RuO₂(110): N₂H₄ dissociates at a bond to H", "sort": "dissociative adsorption", "process": "Steps of this sort occur in chemical vapour and atomic layer deposition. These molecules and this surface are one of many combinations that were calculated for comparison, and need not be a working process.", "equation": "N₂H₄ → NHNH₂* + H*", "notation": "A star marks what is bound to the surface.", "surface": "bare RuO₂(110)", "molecules": ["N₂H₄, hydrazine"], "series": [{"series": "on several surfaces: N₂H₄ dissociates at a bond to H", "what_changes": "the surface", "here": "bare RuO₂(110)"}, {"series": "on bare RuO₂(110): HY dissociates at a bond to H", "what_changes": "the molecule HY", "here": "N₂H₄"}], "method": {"slab": "The slab was cut from the bulk crystal, with 3 trilayers. The lowest is held at the bulk's places. The cell has r²SCAN+rVV10's own lattice constants. For this record DFT relaxed all but the 36 held atoms of the slab's 108 (Ru₃₆O₇₂), in a periodic cell of 11.25 by 11.25 Å at 112° (1.18 nm²) that is 22.5 Å high.", "dft": "Plane-wave PAW DFT in our DFT code, with a cutoff of 540 eV (around which the plane waves fade out), a 3×3 mesh of k-points centred on Γ, Gaussian smearing of 0.2 eV and a dipole correction. Each gas is one molecule in a box, at the same cutoff. Structures were converged on r²SCAN+rVV10's own forces, to 0.03 eV/Å unless a doubt says otherwise, by our optimiser, in which a learned potential only chooses the next point. Each energy is then a single point with a search for lower electronic states, magnetic ones included. That search keeps the metal's magnetic order.", "search": "Paths were searched with the potential PET-MAD (PET-MAD-S 1.6, learned from r²SCAN without spin), with D3(BJ) added. From 4 choices of reacting atoms it relaxed 203 poses with the bonds half made, tried to climb from 32 of them to saddles, and drove the bonds from 20 other starts, and found 41 paths, repeats included. The choices were of these sorts: with the molecule's H brought to an O atom bonded to two Ru, and its N to a Ru atom bonded to five O; with the molecule's H brought to an O atom bonded to three Ru, and its N to a Ru atom bonded to five O; over one Ru atom; with the molecule's H brought to a Ru atom bonded to five O, and its N to a Ru atom bonded to five O. A second learned potential made 158 further searches for saddles and relaxed 200 poses of the adsorbed gas. 3 of the lowest paths were then tried in DFT. The record gives one that runs downhill from the gas if there is one, and otherwise the lowest, preferring those without side reactions. Each saddle has a negative curvature in DFT, and was followed down on both sides. A lower path, or another reaction altogether, may exist. Any barrier between the gas and the path's start wasn't searched for in DFT.", "zero_point_terms": "They are harmonic, from the vibrations of 15 atoms at and around the reacting bonds, with all the others held. Each is for r²SCAN+rVV10's own states, and needn't suit a method whose value is between others."}, "known_errors": ["This sort of step missed our check against measurements. Against 10 barriers from the gas to the dissociation of H₂, CH₄ and NH₃ on elemental metals, derived from experiments, r²SCAN+rVV10 was off by 0.34 eV on average (55% of their mean size), and too low in 9. Of 24 differences over 0.3 eV between those cases, r²SCAN+rVV10 had the right sign in 24, and was off by 0.26 eV (35%) on average. Most of the references are for a rigid face, where ours relaxes. That of H₂ on Ru is on the way in from the gas, where ours is a later saddle. No precursor was checked.", "In 97 random steps of this kind, searched with one potential, a second search with twice the tries found a path more than 0.1 eV lower, or one with no barrier, in 16, where barriers averaged 0.9 eV. Three slower ones hadn't ended, and neither search can find a mechanism that wasn't among its routes.", "On our structures, mostly of non-metals, VASP's single points repeated 133 of r²SCAN+rVV10's barriers to 0.008 eV on average (1% of their mean size), and 159 reaction energies to 0.012 eV (1%). A finer k-mesh moved such values by under 0.01 eV on average (under 1%), and by 0.17 eV at most.", "Energies are electronic ones, extrapolated to no smearing, with no zero-point, thermal or entropy terms and no spin–orbit coupling. They hold for this slab and coverage, and the slab's size wasn't varied for this case."], "reacting_bonds": {"site_and_mechanism": "with the molecule's H brought to an O atom bonded to two Ru, and its N to a Ru atom bonded to five O", "bonds_to_break": ["H111–N109"], "pairs_that_the_search_drew_together": ["H111–O106", "N109–Ru82"]}, "outcome": "One saddle was found on the path.", "values": [{"quantity": "barrier", "definition": "The energy of the saddle less that of the path's start.", "eV": {"r²SCAN+rVV10": 0.37, "rev-vdW-DF2": 0.31, "RPBE": 0.4}, "agreement": "The slab's 2 methods with dispersion span 0.06 eV, or 16% of r²SCAN+rVV10's value.", "zero_point_term_to_add_eV": {"r²SCAN+rVV10": -0.16}}, {"quantity": "saddle's energy from the gas", "definition": "The energy of the saddle less that of the reactants apart. It's negative where the saddle lies below the gas's level.", "eV": {"r²SCAN+rVV10": -2.2, "rev-vdW-DF2": -2.13, "RPBE": -0.94}, "zero_point_term_to_add_eV": {"r²SCAN+rVV10": -0.02}}, {"quantity": "reverse barrier", "definition": "The energy of the saddle less that of the path's end.", "eV": {"r²SCAN+rVV10": 0.32, "rev-vdW-DF2": 0.16, "RPBE": 0.24}, "agreement": "The slab's 2 methods with dispersion span 0.16 eV, or 50% of r²SCAN+rVV10's value.", "zero_point_term_to_add_eV": {"r²SCAN+rVV10": -0.1}}, {"quantity": "adsorption energy", "definition": "The energy of the path's start less that of the reactants apart. It's negative where the gas binds, before it reacts. Only places near the reacting sites were searched.", "eV": {"r²SCAN+rVV10": -2.57, "rev-vdW-DF2": -2.45, "RPBE": -1.34}, "zero_point_term_to_add_eV": {"r²SCAN+rVV10": 0.14}}, {"quantity": "reaction energy", "definition": "The energy of the path's end less that of the reactants apart. It's negative where the step releases energy. The product is the minimum in which this path ends, and may not be the lowest.", "eV": {"r²SCAN+rVV10": -2.52, "rev-vdW-DF2": -2.29, "RPBE": -1.18}, "zero_point_term_to_add_eV": {"r²SCAN+rVV10": 0.08}}], "rate_constants": {"about": "log₁₀ of rates in s⁻¹ over one saddle at one site, by harmonic transition-state theory. Each takes its method's energies, and r²SCAN+rVV10's quantum vibrations of the atoms that the zero-point terms cover, with those under 50 cm⁻¹ raised to that. The spread is that of the methods with dispersion. It isn't the whole error, since tunnelling, other paths, anharmonic motion and the other atoms' entropy are left out. None is given where a barrier is too low for the theory, or from a molecule that the method binds by under 3kT. They haven't been checked against measurements, and aren't rates of growth or etching.", "tables": [{"of": "From the path's start over the saddle. The molecule can desorb instead, so this doesn't rank gases by how readily they react.", "rates": [{"celsius": 100, "log10_per_second": {"r²SCAN+rVV10": 9.8, "rev-vdW-DF2": 10.5, "RPBE": 9.3}, "spread_in_decades": 0.7}, {"celsius": 200, "log10_per_second": {"r²SCAN+rVV10": 10.4, "rev-vdW-DF2": 11.0, "RPBE": 10.0}, "spread_in_decades": 0.6}, {"celsius": 300, "log10_per_second": {"r²SCAN+rVV10": 10.8, "rev-vdW-DF2": 11.3, "RPBE": 10.5}, "spread_in_decades": 0.5}, {"celsius": 400, "log10_per_second": {"r²SCAN+rVV10": 11.1, "rev-vdW-DF2": 11.5, "RPBE": 10.8}, "spread_in_decades": 0.4}]}, {"of": "Backwards from the path's end over the saddle.", "rates": [{"celsius": 100, "log10_per_second": {"r²SCAN+rVV10": 9.5, "rev-vdW-DF2": 11.7, "RPBE": 10.6}, "spread_in_decades": 2.2}, {"celsius": 200, "log10_per_second": {"r²SCAN+rVV10": 10.1, "rev-vdW-DF2": 11.8, "RPBE": 11.0}, "spread_in_decades": 1.7}, {"celsius": 300, "log10_per_second": {"r²SCAN+rVV10": 10.5, "rev-vdW-DF2": 12.0, "RPBE": 11.3}, "spread_in_decades": 1.5}, {"celsius": 400, "log10_per_second": {"r²SCAN+rVV10": 10.8, "rev-vdW-DF2": 12.0, "RPBE": 11.4}, "spread_in_decades": 1.2}]}]}, "notes": ["A separate search over sites and conformers found no product of this equation alone that lies more than 0.05 eV below this path's.", "In rev-vdW-DF2 the atoms' moments differ much from r²SCAN+rVV10's in the surface before the step, the path's start, the saddle and the path's end.", "In RPBE the atoms' moments differ much from r²SCAN+rVV10's in the surface before the step, the path's start, the saddle and the path's end."], "states": {"about": "All of these are r²SCAN+rVV10's, unless a key names another method. An atom's number is its place in the cell, and a bonded neighbour is any atom within about 1.3 times the sum of the covalent radii, which at a saddle can be a mere contact. Energies count from the surface before the step, with any arriving gas far away. An imaginary wavenumber is from DFT's curvature along a direction that the optimiser's model gave, so its size is a lower limit. Stiff vibrations are the harmonic ones above 1300 cm⁻¹, of the atoms around the reacting bonds alone. Atoms' moments are Hirshfeld's. Where a molecule has no bound empty level, its LUMO is a state of its box. A d band's centre is taken from 10 eV below the Fermi level to 5 eV above. The dipole is the whole cell's, and is positive where its positive end is on top.", "in_order": [{"state": "the surface before the step", "is": "a minimum", "bonded_neighbours_Å": {"Ru82": "O70 1.85, O94 1.97, O99 1.97, O92 1.97, O102 1.97", "O106": "Ru88 1.91, Ru86 1.91"}, "bader_charges_e": {"Ru82": 1.73, "O106": -0.82}, "moments_muB": {"cell": 10.12, "Ru82": -0.88, "O106": 0.41}, "work_function_eV": 5.67, "d_band_centres_from_the_fermi_level_eV": {"Ru82": -1.42}, "cell's_moment_by_method_muB": {"r²SCAN+rVV10": 10.1, "rev-vdW-DF2": 6.4, "RPBE": 7.6}, "dipole_e_Å": 0.07}, {"state": "the arriving gas", "is": "a molecule of N₂H₄", "lengths_Å": {"H111–N109": 1.02}, "stiff_vibrations_per_cm": [1304, 1337, 1673, 1687, 3441, 3454, 3547, 3553], "bonded_neighbours_Å": {"N109": "H112 1.01, H111 1.02, N110 1.43", "H111": "N109 1.02"}, "bader_charges_e": {"N109": -0.69, "H111": 0.33}, "homo_lumo_gap_eV": {"r²SCAN+rVV10": 5.77}}, {"state": "the path's start", "is": "a minimum", "energy_eV": -2.57, "lengths_Å": {"H111–N109": 1.02, "H111–O106": 2.27, "N109–Ru82": 2.25}, "stiff_vibrations_per_cm": [1405, 1623, 1639, 3358, 3366, 3497, 3502], "bonded_neighbours_Å": {"Ru82": "O70 1.89, O102 1.96, O92 1.97, O99 1.99, O94 2.00, N109 2.25", "O106": "Ru88 1.92, Ru86 1.94", "N109": "H112 1.02, H111 1.02, N110 1.47, Ru82 2.25", "H111": "N109 1.02"}, "bader_charges_e": {"Ru82": 1.75, "O106": -0.88, "N109": -0.72, "H111": 0.45, "sum over the atoms from the gas": 0.28}, "moments_muB": {"cell": 9.92, "Ru82": -0.86, "O106": 0.36, "N109": 0.0, "H111": 0.0}, "work_function_eV": 4.54, "dipole_e_Å": 0.81, "other_bonds_since_the_reactants": "Ru80–N110 formed"}, {"state": "the saddle", "is": "a saddle", "energy_eV": -2.2, "lengths_Å": {"H111–N109": 1.32, "H111–O106": 1.22, "N109–Ru82": 2.13}, "imaginary_wavenumber_per_cm": 1219, "stiff_vibrations_per_cm": [1353, 1456, 1590, 1612, 3377, 3479, 3513], "bonded_neighbours_Å": {"Ru82": "O70 1.92, O102 1.95, O92 1.98, O94 1.99, O99 1.99, N109 2.13", "O106": "H111 1.22, Ru86 2.01, Ru88 2.02", "N109": "H112 1.02, H111 1.32, N110 1.47, Ru82 2.13", "H111": "O106 1.22, N109 1.32"}, "bader_charges_e": {"Ru82": 1.79, "O106": -1.02, "N109": -0.76, "H111": 0.57, "sum over the atoms from the gas": 0.3}, "moments_muB": {"cell": 9.34, "Ru82": -1.0, "O106": 0.14, "N109": -0.01, "H111": 0.0}, "work_function_eV": 4.88, "dipole_e_Å": 0.59, "other_bonds_since_the_reactants": "Ru80–N110 formed"}, {"state": "the path's end", "is": "a minimum", "energy_eV": -2.52, "lengths_Å": {"H111–N109": 2.43, "H111–O106": 0.97, "N109–Ru82": 2.06}, "stiff_vibrations_per_cm": [1447, 1614, 3405, 3434, 3506, 3667], "bonded_neighbours_Å": {"Ru82": "O70 1.96, O92 1.97, O102 1.97, O99 1.99, O94 2.00, N109 2.06", "O106": "H111 0.97, Ru88 2.06, Ru86 2.06", "N109": "H112 1.02, N110 1.46, Ru82 2.06", "H111": "O106 0.97"}, "bader_charges_e": {"Ru82": 1.81, "O106": -1.09, "N109": -0.69, "H111": 0.6, "sum over the atoms from the gas": 0.4}, "moments_muB": {"cell": 8.93, "Ru82": -1.11, "O106": 0.05, "N109": -0.12, "H111": 0.0}, "work_function_eV": 5.0, "dipole_e_Å": 0.51, "other_bonds_since_the_reactants": "Ru80–N110 formed"}]}, "structures": {"about": "Positions in Å of the reacting groups and the atoms that hold them, with the vacuum along +z. The slab is periodic in its plane, so two bonded atoms may be printed a cell apart. The minima and saddles are r²SCAN+rVV10's.", "the path's start": "O70 1.80 2.59 11.56; Ru80 -0.76 4.34 13.45; Ru82 1.74 2.63 13.45; Ru86 2.26 6.11 13.60; Ru88 4.83 4.35 13.68; O92 1.18 4.52 13.40; O94 3.72 2.74 13.64; O99 2.37 0.75 13.64; O102 -0.21 2.45 13.40; O106 3.50 5.18 14.78; N109 1.17 3.20 15.55; N110 -0.18 3.78 15.56; H111 1.84 3.96 15.73; H112 1.23 2.50 16.29; H113 -0.24 4.49 16.28; H114 -0.85 3.03 15.75", "the saddle": "O70 1.78 2.56 11.55; Ru80 -0.71 4.37 13.47; Ru82 1.77 2.68 13.46; Ru86 2.28 6.14 13.55; Ru88 4.84 4.37 13.66; O92 1.22 4.56 13.24; O94 3.76 2.78 13.57; O99 2.39 0.80 13.69; O102 -0.17 2.49 13.52; O106 3.38 5.09 14.86; N109 1.53 3.48 15.43; N110 0.23 4.16 15.52; H111 2.54 4.31 15.28; H112 1.60 2.84 16.21; H113 0.39 5.11 15.86; H114 -0.38 3.65 16.17", "the path's end": "O70 1.80 2.60 11.58; Ru80 -0.75 4.33 13.46; Ru82 1.75 2.66 13.53; Ru86 2.24 6.13 13.56; Ru88 4.87 4.34 13.60; O92 1.21 4.54 13.38; O94 3.74 2.77 13.64; O99 2.37 0.77 13.69; O102 -0.21 2.46 13.38; O106 3.52 5.21 14.89; N109 1.19 3.05 15.47; N110 -0.01 3.88 15.51; H111 3.08 4.58 15.48; H112 0.93 2.17 15.91; H113 0.24 4.78 15.92; H114 -0.72 3.44 16.09"}, "notes_on_the_results": {"doubts": ["This slab's lowest state is magnetic in r²SCAN+rVV10, and more weakly so in RPBE, which wasn't checked against a measurement."]}, "run_times": ["search for the step's paths with the learned potential PET-MAD and D3(BJ) (114 atoms): 2,347 s on 16 vCPUs (AMD EPYC).", "first guesses at the step's saddles with the learned potential PET-MAD and D3(BJ) (114 atoms): 423 s on 16 vCPUs (AMD EPYC).", "searches for saddles and their ends with a learned potential, and not DFT, 3 runs (114 atoms): 28 to 48 s each on one shared H100.", "turning groups about their bonds, with no energies: 2 s on 4 vCPUs (AMD EPYC).", "relaxations with a learned potential, and not DFT, 2 runs (114 atoms): 39 to 63 s each on one shared H100.", "checks of the proposed structures with the learned potential PET-MAD and D3(BJ), 2 runs (114 atoms): 22 to 120 s each on 8 vCPUs (AMD EPYC, Intel Xeon).", "r²SCAN+rVV10 relaxation in our DFT code, with the learned potential PET-MAD choosing the steps, 7 runs (108 to 114 atoms): 379 to 868 s each on 32 vCPUs (AMD EPYC, Intel Xeon).", "r²SCAN+rVV10 single point in our DFT code, with a search for lower electronic states, 10 runs (108 to 114 atoms): 256 to 636 s each on 32 vCPUs (AMD EPYC, Intel Xeon).", "r²SCAN+rVV10 relaxation of a molecule in our DFT code, with the learned potential PET-MAD choosing the steps (6 atoms): 19 s on 8 vCPUs (AMD EPYC).", "r²SCAN+rVV10 single point of a molecule in our DFT code, with a search for lower electronic states (6 atoms): 15 s on 8 vCPUs (AMD EPYC).", "r²SCAN+rVV10 search for saddles and their ends in our DFT code, with the learned potential PET-MAD choosing the steps (114 atoms): 6,403 s on 32 vCPUs (Intel Xeon).", "search for the lowest product with the learned potential PET-MAD and D3(BJ) (114 atoms): 871 s on 16 vCPUs (AMD EPYC).", "rev-vdW-DF2 single point of a molecule in our DFT code, with a search for lower electronic states (6 atoms): 17 s on 8 vCPUs (AMD EPYC).", "RPBE single point of a molecule in our DFT code, with a search for lower electronic states (6 atoms): 12 s on 8 vCPUs (AMD EPYC).", "rev-vdW-DF2 single point in our DFT code, with a search for lower electronic states (108 atoms): 233 s on 32 vCPUs (AMD EPYC).", "RPBE single point in our DFT code, with a search for lower electronic states (108 atoms): 485 s on 32 vCPUs (Intel Xeon).", "rev-vdW-DF2 single points on 3 structures in our DFT code, with a search for lower electronic states (114 atoms): 1,287 s on 32 vCPUs (Intel Xeon).", "RPBE single points on 3 structures in our DFT code, with a search for lower electronic states (114 atoms): 1,079 s on 32 vCPUs (Intel Xeon).", "r²SCAN+rVV10 force constants by finite differences in our DFT code, 4 runs (108 to 114 atoms): 2,032 to 7,410 s each on 32 vCPUs (AMD EPYC, Intel Xeon).", "r²SCAN+rVV10 force constants by finite differences in our DFT code (6 atoms): 100 s on 8 vCPUs (AMD EPYC)."]}